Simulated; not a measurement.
{"property": "cleavage", "host": "Au", "host_structure": "fcc", "plane": "(1 0 0)", "series": ["The cleavage of fcc Au", "The cleavage of fcc crystals on (1 0 0)"], "definition": "The work of separation is the energy to part the crystal at a cut, per unit area, and so is the sum of the two new faces' energies. The rigid one moves the two sides apart with no atom relaxed, and the traction is its slope with the opening. The cut is the one with the lowest relaxed work that was found in the plane's own cell, and the lowest work also counts any wider cell that was searched. Griffith's toughness is the stress intensity at which a sharp mode-I crack on this plane releases the lowest work, by anisotropic elasticity in plane strain. It is given as a range over the directions of the crack's front. It leaves out lattice trapping and plastic flow, so a ductile metal's real toughness is far higher. The z axis is the plane's normal, so a slab's upper face is (1 0 0).", "method": "r²SCAN in VASP 6.6.1 (a patched build), on 8 atoms that are 16.5 Å thick, in a cell of 2.92 × 2.92 Å, with about 12.5 Å of vacuum once they're apart. The learned potential PET-MAD ranked 1 cut of the plane's own cell, and searched the lowest for other forms, in 32 relaxations from shakes and bursts of heat. It searched 2 doubled cells and the 2×2 one likewise, for reconstructions and stepped cuts, in 271 more. r²SCAN then relaxed the starts that are listed, and every value and structure here is DFT's. No atom was added or removed, and a reconstruction of a longer period would be missed. Proposed forms in which a layer peels off, or a whole dense plane of a clean face slides onto other sites, were left out, since in a metastable crystal they begin another phase. The slab's middle, with 2 of its atoms, was held as in the crystal. The rest was relaxed on 196 k-points, and the energy is on 484 k-points, with Methfessel–Paxton smearing of 0.3 eV and, where its faces differ, a dipole correction. A relaxation had that only if the slab has a gap and its two vacuum levels differ by over 1 eV. The closed cell has the same points in the plane, and its cut was opened by lengthening its third vector, with fewer points along that as it opens, which can move the curve's tail by up to 3% of the work. All values are from plane waves to 600 eV and the PAW dataset Au_sv_GW. Stresses were corrected for the basis's Pulay stress. The clean cells were run without spin. PBEsol, RPBE and r²SCAN+rVV10 repeated the key energies, and the traction at r²SCAN's peak, as single points on its structures, strained to their own lattices, but for r²SCAN+rVV10, which is on r²SCAN's. The other functionals had the starting moments of r²SCAN's magnetic states, and tried no others. Bader's charges are from critic2. Neighbours are listed out to 3.56 Å, or to 1.22 times the nearest one's distance if that is more, and gaps are those on the k-mesh. There is no spin–orbit coupling, zero-point motion or temperature.", "known_errors": "The main method missed its check against published measurements, most of them taken from abstracts or at second hand: Griffith's toughness was off by 64% (1.3 MPa√m) at the median of 12 measured planes of metallic crystals, and too low in 9, as plastic flow adds to the real one, and the order was right in 60% of the pairs whose measurements differ by over 30%. The plane of lowest toughness was one that is seen to cleave most readily in 36 of 47 crystals. In a sample of planes, a finer k-mesh or a thicker slab moved the work by under 1%, but by 3% where a face reconstructs deeply. Single points in a second code, our DFT code, on the same structures gave most works within 2%, and all within about 4%. With dispersion a slab still attracts its images: twice the vacuum raised such functionals' works by up to 0.013 J/m², which is 3% of a layered crystal's. A harder search of the wider cells was then added wherever a wider form competes, except in metallic elements, but such a plane may have a still lower one. The traction is that of the cut of the lowest rigid work, and on the learned potential another cut's peak is over 10% lower in 4% of planes.", "rigid_work_of_separation_J_per_m2": {"r2SCAN": 2.11, "PBEsol": 2.38, "RPBE": 1.332, "r2SCAN+rVV10": 2.78}, "relaxed_work_of_separation_J_per_m2": {"r2SCAN": 2.1, "PBEsol": 2.37, "RPBE": 1.327, "r2SCAN+rVV10": 2.75}, "agreement_on_the_lowest_work": "The methods span 1.42 J/m², or 67% of their mean size.", "peak_traction_GPa": {"r2SCAN": 14.7, "PBEsol": 17.6, "RPBE": 11.2, "r2SCAN+rVV10": 16.9}, "agreement_on_the_traction": "The methods span 6.4 GPa, or 42% of their mean size.", "opening_at_the_peak_r2SCAN_ang": 0.53, "Griffith_toughness_r2SCAN_MPa_sqrt_m": [0.342, 0.363], "stiffness_along_the_normal_r2SCAN_GPa": 166, "cut": {"bonds_broken_in_the_cell": "4 Au–Au of 2.92 Å", "outermost_atoms": "1 Au on both faces", "gap_between_its_atomic_planes_ang": 2.06, "bonds_broken_per_nm2": 47.0, "rigid_work_per_broken_bond_r2SCAN_eV": 0.28}, "perfect_crystal_r2SCAN": {"space_group": "Fm-3m (225)", "conventional_cell_to_which_the_indices_refer": {"a_ang": 4.125}, "atoms": [{"element": "Au", "neighbours_ang": "12 Au at 2.917", "bader_charge_e": 0.0}]}, "rigid_opening_r2SCAN": {"columns": ["opening_ang", "energy_J_per_m2", "traction_GPa"], "rows": ["0 | 0.0 | 0.1", "0.15 | 0.07 | 8.49", "0.3 | 0.234 | 12.9", "0.45 | 0.441 | 14.5", "0.53 | 0.558 | 14.7", "0.6 | 0.66 | 14.6", "0.8 | 0.938 | 13.3", "1.05 | 1.237 | 10.8", "1.4 | 1.551 | 7.41", "1.9 | 1.827 | 4.03", "2.6 | 2.008 | 1.61", "3.6 | 2.09 | 0.34", "apart | 2.11 | –"]}, "starts_on_the_coarser_mesh_r2SCAN": [{"start": "the rigid cut", "work_J_per_m2": 2.1, "ended": "as the one given"}, {"start": "a shake of the best", "work_J_per_m2": 2.1}], "relaxed_slab_r2SCAN": {"work_function_eV": 5.1, "outermost_atoms_of_either_face": [{"element": "Au", "depth_ang": 0.0, "moved_outwards_ang": -0.04, "moved_sideways_ang": 0.0, "neighbours_ang": "4 Au at 2.894, 4 Au at 2.917", "bader_charge_e": -0.04}, {"element": "Au", "depth_ang": 2.03, "moved_outwards_ang": -0.01, "moved_sideways_ang": 0.0, "neighbours_ang": "4 Au at 2.894, 8 Au at 2.915", "bader_charge_e": 0.04}], "structure": {"cell_ang": [[2.917, 0.0, 0.0], [0.0, 2.917, 0.0], [0.0, 0.0, 26.9]], "atoms_ang": ["Au 1.458 1.458 6.291", "Au 2.917 2.917 8.321", "Au 4.375 4.375 10.379", "Au 5.834 5.834 12.438", "Au 7.292 7.292 14.500", "Au 8.751 8.751 16.559", "Au 10.209 10.209 18.616", "Au 11.667 11.667 20.646"]}}, "run_times": ["r²SCAN relaxation of the crystal, in VASP (1 atoms): 191 s on 16 vCPUs (Intel Xeon).", "a search of cuts and their faces on the learned potential PET-MAD (8 atoms): 73 s on 16 vCPUs (Intel Xeon).", "r²SCAN relaxation of a slab, in VASP (8 atoms): 427 s on 16 vCPUs (AMD EPYC).", "r²SCAN relaxation of a slab, from a shake, in VASP (8 atoms): 1,705 s on 16 vCPUs (Intel Xeon).", "r²SCAN single point of the closed cell, in VASP (8 atoms): 339 s on 16 vCPUs (Intel Xeon).", "r²SCAN single point of a slab, in VASP, 2 runs (8 atoms): 322 to 573 s each on 16 vCPUs (AMD EPYC, Intel Xeon).", "r²SCAN single point of a partly opened cut, in VASP, 11 runs (8 atoms): 386 to 908 s each on 16 vCPUs (AMD EPYC).", "PBEsol relaxation of the crystal, in VASP (1 atoms): 60 s on 16 vCPUs (AMD EPYC).", "PBEsol single point of the closed cell, in VASP (8 atoms): 212 s on 16 vCPUs (AMD EPYC).", "PBEsol single point of a slab, in VASP, 2 runs (8 atoms): 199 to 202 s each on 16 vCPUs (Intel Xeon).", "PBEsol single point of a partly opened cut, in VASP (8 atoms): 218 s on 16 vCPUs (Intel Xeon).", "RPBE relaxation of the crystal, in VASP (1 atoms): 42 s on 16 vCPUs (Intel Xeon).", "RPBE single point of the closed cell, in VASP (8 atoms): 288 s on 16 vCPUs (AMD EPYC).", "RPBE single point of a slab, in VASP, 2 runs (8 atoms): 235 to 312 s each on 16 vCPUs (AMD EPYC).", "RPBE single point of a partly opened cut, in VASP (8 atoms): 387 s on 16 vCPUs (AMD EPYC).", "r²SCAN+rVV10 single point of the closed cell, in VASP (8 atoms): 421 s on 16 vCPUs (AMD EPYC).", "r²SCAN+rVV10 single point of a slab, in VASP, 2 runs (8 atoms): 337 to 412 s each on 16 vCPUs (AMD EPYC, Intel Xeon).", "r²SCAN+rVV10 single point of a partly opened cut, in VASP (8 atoms): 677 s on 16 vCPUs (AMD EPYC).", "a search of faces in a wider cell on the learned potential PET-MAD, 3 runs (16 to 32 atoms): 116 to 419 s each on 16 vCPUs (AMD EPYC, Intel Xeon).", "r²SCAN phonons and stiffness of the unstrained crystal, in VASP (32 atoms): 8,925 s on 32 vCPUs (AMD EPYC)."]}